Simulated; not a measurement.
{"formula": "HfO2", "space_group": "Pca2_1", "property": "electronic permittivity and Born charges", "method": {"name": "HSE06 perturbation theory, with the ions held, on the structure from r²SCAN", "program": "dft", "known_error": "In our tests of HSE06 on 19 crystals without moments, the electronic permittivity was typically 2% from the measured one, and at worst 35% too low."}, "notes": ["The indices and the reflectance, at normal incidence, hold well below the gap and above the vibrations, and the polarisability is by Clausius and Mossotti's relation. A single permittivity is a mean over directions, and the single index and the reflectance follow from the mean electronic permittivity. The principal indices are listed lowest first, and the birefringence is their spread.", "Tensors have x along a and y in the plane of a and b, and a Born tensor is that of the atom at its site's listed position, with a row for each direction of the field. An element's sites are numbered in the structure's order.", "The structure's stability wasn't tested in HSE06.", "The values leave out spin–orbit coupling.", "The remaining notes are on the crystal's structure and ground state.", "The gap in r²SCAN is typically 20 to 30% too narrow, by our tests."], "values": {"electronic_permittivity": 4.41, "refractive_index": 2.1, "principal_refractive_indices": [2.084, 2.088, 2.129], "birefringence": 0.045, "reflectance_below_the_gap": 0.126, "electronic_polarisability_Å3_per_formula_unit": 4.24, "electronic_permittivity_tensor": [[4.34, 0, 0], [0, 4.53, 0], [0, 0, 4.36]], "born_charges_e": [{"site": "Hf", "mean": 5.19, "tensor": [[5.12, 0.01, 0.03], [0.31, 5.43, -0.15], [-0.03, -0.21, 5.02]]}, {"site": "O1", "mean": -2.63, "tensor": [[-2.47, 0.89, -0.27], [0.73, -2.92, -0.67], [-0.29, -0.63, -2.49]]}, {"site": "O2", "mean": -2.56, "tensor": [[-2.66, -0.16, -0.23], [-0.11, -2.5, -0.2], [-0.25, -0.17, -2.53]]}]}, "measured": ["Measured on HfO2 (phase not stated): electronic permittivity 4 (from refractive index squared).", "Measured on HfO2 (phase not stated): electronic permittivity 4 (refractive index squared).", "Measured on HfO2 (phase not stated): refractive index 2.08 (at 600 nm, 298 K).", "Measured on HfO2 (phase not stated): refractive index 2.122 (at 589 nm)."], "structure": {"cell": {"a": 5.247, "b": 5.03, "c": 5.059}, "sites": [["Hf", "4a", 0.0325, 0.233, 0], ["O", "4a", 0.133, 0.43, 0.3604], ["O", "4a", 0.2321, 0.9612, 0.7499]], "relaxed_in": "r²SCAN", "starting_structure": "a calculated one from the Materials Project"}, "ground_state": {"method": "r²SCAN", "program": "dft", "energy_above_hull_meV_per_atom": 20, "magnetic_order": "none"}, "notes_on_the_results": {"notes": ["The remaining notes are on the crystal's structure and ground state.", "The crystal lies 20 meV per atom above another structure of this formula, a measured one (COD 1528988) in space group P2_1/c."]}, "run_times": {"this_property": ["HSE06 single point (12 atoms, 3×3×3 k-mesh): 13 s on 16 vCPUs (AMD EPYC).", "HSE06 DFPT permittivity and Born charges with their ground state (12 atoms, 3×3×3 k-mesh, 6×6×6 k-mesh for the field's response in a reduced basis, 3×3×3 k-mesh for the exact exchange in that response): 18 min on 16 vCPUs (Intel Xeon).", "Together these used 4.9 vCPU-hours."]}}